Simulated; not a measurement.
{"formula": "CsHICl", "space_group": "Pm", "property": "refractive index and optical absorption", "method": {"name": "r²SCAN+rVV10 by independent particles, moved to HSE06's gap, without excitons, local fields, phonons or spin–orbit coupling", "program": "dft", "known_error": "In our tests on 54 crystals with direct gaps over 1.2 eV, it missed the refractive index measured below the gap by 3% on average, while Abbe numbers were about a quarter too high, and absorption near the edge was often only half the measured."}, "notes": ["If p, d or f levels of I form a band edge, spin–orbit coupling mixes them, which can shrink the spread between polarisations.", "The onsets rest on HSE06's gap, which is too narrow in such halides, and leave out excitons, which lower a real edge and so take back part of that error. In our tests on five, that gap lay from 1.5 eV under the measured edge of absorption to 0.3 above it.", "The remaining notes are on the crystal's structure and ground state.", "The gap of a halide in r²SCAN+rVV10 is typically 25 to 35% too narrow, by our tests.", "With spin–orbit coupling a gap in r²SCAN+rVV10 is usually too narrow, so it needn't be nearer the real one than the gap without."], "caution": "Some of these results are doubtful; see the notes after them.", "structure": {"cell": {"a": 5.959, "b": 4.872, "c": 5.432, "beta": 99.8}, "sites": [["Cs", "1a", 0, 0, 0], ["H", "1b", 0.227, 0.5, 0.6617], ["I", "1b", 0.5014, 0.5, 0.9782], ["Cl", "1b", 0.0204, 0.5, 0.4965]], "relaxed_in": "r²SCAN+rVV10", "starting_structure": "a calculated one from the Alexandria database"}, "values": {"refractive_index_at_long_wavelengths": 1.67, "electronic_permittivity": 2.8, "refractive_index_at_589_nm": 1.71, "refractive_index_at_589_nm_by_polarisation": {"at 32° from c": 1.62, "along b": 1.64, "at 42° from a": 1.86}, "birefringence_at_long_wavelengths": 0.215, "birefringence_at_589_nm": 0.24, "abbe_number": 29, "onset_of_direct_absorption_at_1_per_μm_eV": 5.14, "onset_above_band_gap_eV": 0.15, "onset_of_direct_absorption_at_10_per_μm_eV": 5.76, "direct_absorption_at_589_nm_per_μm": 0, "efficiency_of_an_ideal_solar_cell_0.5_μm_thick_by_direct_absorption_percent": 0.0}, "ground_state": {"method": "r²SCAN+rVV10", "program": "dft", "energy_above_hull_meV_per_atom": 49, "magnetic_order": "none"}, "notes_on_the_results": {"notes": ["Every transition is moved up by 0.63 eV, which makes the least direct gap 4.99 eV, as in HSE06. That is also its band gap, to within 0.02 eV.", "The transition across r²SCAN+rVV10's least direct gap, at Γ, is allowed: its Kane energy 2|p|²/m is 1.15 eV, as a mean over polarisations.", "Some polarisation reaches 1 per μm at 5.01 eV, and at 5.59 eV all of them do, a spread of 0.58 eV. The first polarisation lies along b and the last at 18° from a, 90° apart.", "Up to 12 eV, the mean ε₂, smoothed by 0.1 eV, has peaks of 3.9 at 6.1 eV and 3.9 at 7.9 eV.", "Spin–orbit coupling, which is left out, narrows the least direct gap by 0.27 eV, and may move the onsets by as much."]}, "run_times": {"this_property": ["HSE06 single point with band energies (4 atoms, 36 k-points, bands at 6 k-points): 11 s on 16 vCPUs (Intel Xeon).", "r²SCAN+rVV10 single point with independent-particle optics (4 atoms, 120 k-points, 60-point k-mesh for the optics, 44 bands, k·p interpolation between the k-points): 21 s on 4 vCPUs (Intel Xeon).", "r²SCAN+rVV10 single point with independent-particle optics (4 atoms, 120 k-points, 1 k-point for the optics, 13 empty bands): 16 s on 4 vCPUs (Intel Xeon).", "Together these used 5.4 vCPU-minutes."]}}